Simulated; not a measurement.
{"formula": "GdBr2Cl", "space_group": "C2/m", "property": "refractive index and optical absorption", "method": {"name": "r²SCAN+rVV10 by independent particles, moved to HSE06's gap, without excitons, local fields, phonons or spin–orbit coupling", "program": "dft", "known_error": "We have no test on magnets, and in our tests on 54 other crystals with direct gaps over 1.2 eV, it missed the refractive index measured below the gap by 3% on average."}, "notes": ["In a magnet one shift for all transitions is crude, and those within an ion's own shell, which colour many such crystals, are missing. Local fields would lower the index and the absorption most for light polarised perpendicular to its layers. In our tests on four layered semiconductors, that index less the one within the layers was 0.2 to 0.6 too high, so a large birefringence may be half the real one, and a small one many times too small or of the wrong sign. r²SCAN+rVV10 misplaces the f levels of Gd, so the transitions from or to them are unreliable.", "The onsets rest on HSE06's gap, which is too narrow in such halides, and leave out excitons, which lower a real edge and so take back part of that error. In our tests on five, that gap lay from 1.5 eV under the measured edge of absorption to 0.3 above it.", "Coordinates of k are in the reciprocal axes of the conventional cell.", "The remaining notes are on the crystal's structure and ground state.", "The gap of a halide in r²SCAN+rVV10 is typically 25 to 35% too narrow, by our tests.", "r²SCAN+rVV10 can choose the wrong magnetic order, or give one to a crystal that really has none."], "values": {"refractive_index_at_long_wavelengths": 1.78, "electronic_permittivity": 3.17, "refractive_index_at_589_nm": 1.81, "refractive_index_at_589_nm_by_polarisation": {"at 39° from c": 1.78, "along b": 1.81, "at 18° from a": 1.84}, "birefringence_at_long_wavelengths": 0.049, "birefringence_at_589_nm": 0.054, "abbe_number": 36, "onset_of_direct_absorption_at_1_per_μm_eV": 5.17, "onset_above_band_gap_eV": 0.16, "onset_of_direct_absorption_at_10_per_μm_eV": 5.84, "direct_absorption_at_589_nm_per_μm": 0, "efficiency_of_an_ideal_solar_cell_0.5_μm_thick_by_direct_absorption_percent": 0.0}, "structure": {"cell": {"a": 7.221, "b": 12.088, "c": 6.701, "beta": 110.44}, "sites": [["Gd", "4g", 0, 0.1653, 0], ["Br", "8j", 0.2436, 0.1713, 0.7493], ["Cl", "4i", 0.2083, 0, 0.2401]], "relaxed_in": "r²SCAN+rVV10", "starting_structure": "a calculated one from the Open Quantum Materials Database"}, "ground_state": {"method": "r²SCAN+rVV10", "program": "dft", "energy_above_hull_meV_per_atom": 44, "magnetic_order": "antiferromagnetic"}, "notes_on_the_results": {"notes": ["Every transition is moved up by 1.53 eV, which makes the least direct gap 5.06 eV, as in HSE06. The band gap in HSE06 is 5.00 eV, and without phonons nothing is absorbed between the two.", "The transition across r²SCAN+rVV10's least direct gap, at the zone-boundary point k = (0, 1, 0), is forbidden or nearly so: its Kane energy 2|p|²/m is under 0.01 eV. The first transition at that point whose mean Kane energy is 1 eV or more lies 1.28 eV higher.", "The polarisations' onsets lie close together: their spread, from where one reaches 1 per μm to where all do, is 0.03 eV.", "Up to 12 eV, the mean ε₂, smoothed by 0.1 eV, has peaks of 4.3 at 6.9 eV, 3.1 at 7.8 eV, 4.4 at 8.9 eV and 4.6 at 9.7 eV."]}, "run_times": {"this_property": ["HSE06 single point with band energies (8 atoms, 3×3×3 k-mesh, bands at 5 k-points, spin-polarised): 71 s on 16 vCPUs (Intel Xeon).", "r²SCAN+rVV10 single point with independent-particle optics (8 atoms, 135 k-points, 111 bands, k·p interpolation between the k-points, spin-polarised): 30 s on 16 vCPUs (AMD EPYC).", "r²SCAN+rVV10 single point with independent-particle optics (8 atoms, 135 k-points, 1 k-point for the optics, 47 empty bands, spin-polarised): 39 s on 16 vCPUs (AMD EPYC).", "Together these used 37 vCPU-minutes."]}}